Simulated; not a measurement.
{"formula": "LaCuMgSe3", "space_group": "P2_1/m", "property": "orbital make-up of the electronic states", "method": {"name": "r²SCAN, with Löwdin's projections of the states", "program": "our DFT code", "known_error": "In our tests on 61 crystals, our DFT code and VASP agreed within 0.05 eV on a centre and 1 point on a share nine times in ten, but another choice of orbitals often changes a share by 10 to 60% of itself, and typically moves a centre by 0.1 eV, or by 0.3 for an early metal's d and 0.7 for a metal's p."}, "notes": ["Our DFT code projects the states on free atoms' orbitals, made orthogonal by Löwdin's method, and our own script averages over energy, so counts and shares are approximate.", "A shell's centre is the mean energy of the middle 80% of its filled states, over all its element's atoms, and its marks are the means around their 10% and 90% points. Its count includes its share of the bonds, so a formally empty shell has one too.", "Energies are from the valence-band top, and states are counted down to −12 eV, or −17 for La 5d and Se 4p. A shell may have gaps between its marks, so its centre is a mean and needn't be a level. Weight in a distant band can pull a mark far out, and the centre too.", "The shares of the highest filled and the lowest empty state are means over any states that are degenerate with them. Those within 0.3 eV can differ, since a flatter band nearby can outweigh that state.", "The rest of the states lies in shells that aren't named, such as most elements' outer s, or in no orbital, as between the atoms. Most metals' empty p shells aren't projected on, so their neighbours' counts and shares take in part of that weight.", "The d shell of La is wide enough to take in part of the neighbours' states, so its weight in the filled states can be too high.", "The f shell of La is empty in the free atom, so its count is mixed in from other states, and its weight in the filled states depends much on the projection.", "r²SCAN puts the empty f levels of La too low, so their share of the lowest empty states can be too high.", "These states are calculated without spin–orbit coupling, which would split Se 4p.", "The remaining notes are on the crystal's structure and ground state.", "r²SCAN puts Cu's and Ag's filled d levels too high, so such a compound's gap is typically 0.6 to 1.1 eV too narrow, and can close."], "values": {"filled_shells": {"La 5d": {"electrons_per_atom": 1.8, "centre_eV": null, "lower_mark_eV": null, "upper_mark_eV": -1.2}, "La 4f": {"electrons_per_atom": 0.2, "centre_eV": -1.86, "lower_mark_eV": -3.9, "upper_mark_eV": -0.6}, "Cu 3d": {"electrons_per_atom": 9.7, "centre_eV": -2.15, "lower_mark_eV": -3.7, "upper_mark_eV": -0.9}, "Se 4p": {"electrons_per_atom": 4.9, "centre_eV": -2.85, "lower_mark_eV": -4.7, "upper_mark_eV": -1.0}}, "shares_within_0.3_eV_of_the_valence_band_top_percent": {"Se 4p": 51, "Cu 3d": 40, "La 5d": 6, "La 4f": 2, "the rest": 2}, "shares_within_0.3_eV_of_the_conduction_band_bottom_percent": {"La 5d": 69, "Se 4p": 10, "La 4f": 3, "Cu 3d": 2, "the rest": 15}, "shares_of_the_highest_filled_state_percent": {"Se 4p": 54, "Cu 3d": 37, "La 5d": 6, "La 4f": 2, "the rest": 1}, "shares_of_the_lowest_empty_state_percent": {"La 5d": 73, "Se 4p": 8, "Cu 3d": 1, "La 4f": 1, "the rest": 17}}, "structure": {"cell": {"a": 8.068, "b": 4.011, "c": 8.76, "beta": 103.18}, "sites": [["La", "2e", 0.1872, 0.25, 0.2431], ["Cu", "2e", 0.0754, 0.25, 0.577], ["Mg", "2e", 0.6607, 0.25, 0.1537], ["Se", "2e", 0.1022, 0.25, 0.8629], ["Se", "2e", 0.5688, 0.25, 0.8414], ["Se", "2e", 0.7611, 0.25, 0.478]], "relaxed_in": "r²SCAN", "starting_structure": "a calculated one from the Alexandria database"}, "ground_state": {"method": "r²SCAN", "program": "our DFT code", "energy_above_hull_meV_per_atom": 12, "magnetic_order": "none"}, "notes_on_the_results": {"notes": ["Part of La 5d lies far down, among the s bands, which pull its lower mark down to −11.3 eV, and can pull its centre too, which comes out at −3.67 eV, so neither is given as a value."]}, "run_times": {"this_property": ["Our DFT code, r²SCAN single point with density of states (12 atoms, 72 k-points, 686-point k-mesh for the density of states): 35 s on 16 vCPUs (AMD EPYC)."]}}